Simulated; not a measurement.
{"series": "Dopants on 3.12% of the P sites of BP (1.3×10²¹ cm⁻³)", "what_changes": "the dopant", "about": "These values are gathered from the members' own records, and the series may have further members that aren't given here. A pair of members is compared in the methods that have both. The methods disagree on it if two put it in opposite orders, each by more than any stated margin, and it's otherwise too close to tell if one is within that margin. Signs are counted likewise. A percentage is null where the mean size is within the margin. Agreement between methods doesn't show that they're right.", "quantities": [{"quantity": "free electrons for each dopant, with holes negative", "methods_and_checks": ["Plane-wave PAW calculations in VASP 6.6.1 (our patched build) of ordered supercells with the undoped lattice, on r²SCAN's structures (with rVV10 in a layered host), with no spin–orbit coupling. Our own script unfolds their bands onto the host's."], "members": [{"member": "C", "HSE06": -1.0, "r²SCAN": -1.0, "TASK": -1.0, "LAK": -1.0}, {"member": "O", "note": "It lowers its site's symmetry to the point group 3m. In HSE06, r²SCAN, TASK and LAK it has a moment. In r²SCAN and TASK a band edge isn't well defined. In HSE06 and LAK other states lie between the host's edges, so the cell's own gap is narrower.", "HSE06": 0.0, "r²SCAN": 0.0, "TASK": 0.0, "LAK": 0.0}, {"member": "Si", "HSE06": -1.0, "r²SCAN": -1.0, "TASK": -1.0, "LAK": -1.0}, {"member": "S", "HSE06": 1.0, "r²SCAN": 1.0, "TASK": 1.0, "LAK": 1.0}, {"member": "Ge", "HSE06": -1.0, "r²SCAN": -1.0, "TASK": -1.0, "LAK": -1.0}, {"member": "Se", "HSE06": 1.0, "r²SCAN": 1.0, "TASK": 1.0, "LAK": 1.0}, {"member": "Te", "HSE06": 1.0, "r²SCAN": 1.0, "TASK": 1.0, "LAK": 1.0}], "agreement": {"margin": 0.15, "all methods": {"on_each_member's_sign": {"agree": 6, "disagree": 0, "too_close_to_tell": 1}, "on_each_pair's_order": {"agree": 15, "disagree": 0, "too_close_to_tell": 6}}, "r²SCAN against HSE06": {"on_each_member's_sign": {"agree": 6, "disagree": 0, "too_close_to_tell": 1}, "on_each_pair's_order": {"agree": 15, "disagree": 0, "too_close_to_tell": 6}, "mean_difference": 0.0, "mean_absolute_difference_as_percent_of_the_mean_size": 0.0, "mean_absolute_difference_in_changes_between_members_as_percent_of_their_mean_size": 0.0}, "TASK against HSE06": {"on_each_member's_sign": {"agree": 6, "disagree": 0, "too_close_to_tell": 1}, "on_each_pair's_order": {"agree": 15, "disagree": 0, "too_close_to_tell": 6}, "mean_difference": 0.0, "mean_absolute_difference_as_percent_of_the_mean_size": 0.0, "mean_absolute_difference_in_changes_between_members_as_percent_of_their_mean_size": 0.0}, "LAK against HSE06": {"on_each_member's_sign": {"agree": 6, "disagree": 0, "too_close_to_tell": 1}, "on_each_pair's_order": {"agree": 15, "disagree": 0, "too_close_to_tell": 6}, "mean_difference": 0.0, "mean_absolute_difference_as_percent_of_the_mean_size": 0.0, "mean_absolute_difference_in_changes_between_members_as_percent_of_their_mean_size": 0.0}}}, {"quantity": "the change in the gap between the host's band edges, at the undoped lattice, in eV", "methods_and_checks": ["Plane-wave PAW calculations in VASP 6.6.1 (our patched build) of ordered supercells with the undoped lattice, on r²SCAN's structures (with rVV10 in a layered host), with no spin–orbit coupling. Our own script unfolds their bands onto the host's. None of these functionals has the carriers' dynamical screening, which narrows a real doped crystal's gap, and only the hybrid has part of their exchange. The gap's narrowing by carriers missed our check: for Si in β-Ga₂O₃ and Zn in GaAs, HSE06 gave only about 12% of that inferred from measurements, and the meta-GGAs about 5%. For 11 isovalent dopants in tetrahedral hosts and In₂O₃, HSE06's change of gap, with the lattice free, always had the measured sign, and a median error of 0.02 eV, or 18% (15 to 34% in the meta-GGAs). It missed our check on the differences between one host's dopants. The array's shape matters. For 147 dopants in two shapes of cell, scaled to one concentration, r²SCAN's change of gap differed by a median of 0.012 eV (28% of it), and for one in ten by over 0.04 eV, or more than its own size. The edges are the host's own, at Γ and at 0.82 of the way from Γ to X, and each is the mean of any states that the dopant splits, at one k-point of the cell. Its own states, a split-off one or another valley may lie further into the gap."], "members": [{"member": "C", "HSE06": -0.046, "r²SCAN": -0.008, "TASK": -0.005, "LAK": -0.01}, {"member": "O", "note": "It lowers its site's symmetry to the point group 3m. In HSE06, r²SCAN, TASK and LAK it has a moment. In r²SCAN and TASK a band edge isn't well defined. In HSE06 and LAK other states lie between the host's edges, so the cell's own gap is narrower.", "HSE06": 0.19, "LAK": 0.176}, {"member": "Si", "HSE06": -0.132, "r²SCAN": -0.09, "TASK": -0.091, "LAK": -0.098}, {"member": "S", "HSE06": -0.026, "r²SCAN": -0.008, "TASK": -0.008, "LAK": -0.014}, {"member": "Ge", "HSE06": -0.161, "r²SCAN": -0.117, "TASK": -0.119, "LAK": -0.131}, {"member": "Se", "HSE06": -0.039, "r²SCAN": -0.015, "TASK": -0.013, "LAK": -0.021}, {"member": "Te", "HSE06": -0.079, "r²SCAN": -0.05, "TASK": -0.057, "LAK": -0.062}], "agreement": {"margin": 0.01, "all methods": {"on_each_member's_sign": {"agree": 5, "disagree": 0, "too_close_to_tell": 2}, "on_each_pair's_order": {"agree": 18, "disagree": 0, "too_close_to_tell": 3}}, "LAK against HSE06": {"on_each_member's_sign": {"agree": 6, "disagree": 0, "too_close_to_tell": 1}, "on_each_pair's_order": {"agree": 18, "disagree": 0, "too_close_to_tell": 3}, "mean_difference": 0.019, "mean_absolute_difference_as_percent_of_the_mean_size": 23.9, "mean_absolute_difference_in_changes_between_members_as_percent_of_their_mean_size": 15.9}, "r²SCAN against HSE06": {"on_each_member's_sign": {"agree": 4, "disagree": 0, "too_close_to_tell": 2}, "on_each_pair's_order": {"agree": 12, "disagree": 0, "too_close_to_tell": 3}, "mean_difference": 0.0325, "mean_absolute_difference_as_percent_of_the_mean_size": 40.4, "mean_absolute_difference_in_changes_between_members_as_percent_of_their_mean_size": 19.6}, "TASK against HSE06": {"on_each_member's_sign": {"agree": 4, "disagree": 0, "too_close_to_tell": 2}, "on_each_pair's_order": {"agree": 12, "disagree": 0, "too_close_to_tell": 3}, "mean_difference": 0.0317, "mean_absolute_difference_as_percent_of_the_mean_size": 39.3, "mean_absolute_difference_in_changes_between_members_as_percent_of_their_mean_size": 19.5}}}, {"quantity": "the change in the gap once the lattice is free, in eV", "methods_and_checks": ["Plane-wave PAW calculations in VASP 6.6.1 (our patched build) of ordered supercells with the undoped lattice, on r²SCAN's structures (with rVV10 in a layered host), with no spin–orbit coupling. Our own script unfolds their bands onto the host's. None of these functionals has the carriers' dynamical screening, which narrows a real doped crystal's gap, and only the hybrid has part of their exchange. The gap's narrowing by carriers missed our check: for Si in β-Ga₂O₃ and Zn in GaAs, HSE06 gave only about 12% of that inferred from measurements, and the meta-GGAs about 5%. For 11 isovalent dopants in tetrahedral hosts and In₂O₃, HSE06's change of gap, with the lattice free, always had the measured sign, and a median error of 0.02 eV, or 18% (15 to 34% in the meta-GGAs). It missed our check on the differences between one host's dopants. The array's shape matters. For 147 dopants in two shapes of cell, scaled to one concentration, r²SCAN's change of gap differed by a median of 0.012 eV (28% of it), and for one in ten by over 0.04 eV, or more than its own size. The edges are the host's own, at Γ and at 0.82 of the way from Γ to X, and each is the mean of any states that the dopant splits, at one k-point of the cell. Its own states, a split-off one or another valley may lie further into the gap. To that is added the undoped host's change of gap, in r²SCAN, under the strain that would free the doped cell."], "members": [{"member": "C", "HSE06": -0.067, "r²SCAN": -0.029, "TASK": -0.025, "LAK": -0.03}, {"member": "O", "note": "It lowers its site's symmetry to the point group 3m. In HSE06, r²SCAN, TASK and LAK it has a moment. In r²SCAN and TASK a band edge isn't well defined. In HSE06 and LAK other states lie between the host's edges, so the cell's own gap is narrower.", "HSE06": 0.178, "LAK": 0.164}, {"member": "Si", "HSE06": -0.129, "r²SCAN": -0.087, "TASK": -0.089, "LAK": -0.095}, {"member": "S", "HSE06": -0.027, "r²SCAN": -0.01, "TASK": -0.009, "LAK": -0.015}, {"member": "Ge", "HSE06": -0.154, "r²SCAN": -0.11, "TASK": -0.112, "LAK": -0.124}, {"member": "Se", "HSE06": -0.031, "r²SCAN": -0.008, "TASK": -0.005, "LAK": -0.014}, {"member": "Te", "HSE06": -0.059, "r²SCAN": -0.03, "TASK": -0.037, "LAK": -0.042}], "agreement": {"margin": 0.01, "all methods": {"on_each_member's_sign": {"agree": 5, "disagree": 0, "too_close_to_tell": 2}, "on_each_pair's_order": {"agree": 19, "disagree": 0, "too_close_to_tell": 2}}, "LAK against HSE06": {"on_each_member's_sign": {"agree": 7, "disagree": 0}, "on_each_pair's_order": {"agree": 19, "disagree": 0, "too_close_to_tell": 2}, "mean_difference": 0.019, "mean_absolute_difference_as_percent_of_the_mean_size": 25.0, "mean_absolute_difference_in_changes_between_members_as_percent_of_their_mean_size": 17.0}, "r²SCAN against HSE06": {"on_each_member's_sign": {"agree": 4, "disagree": 0, "too_close_to_tell": 2}, "on_each_pair's_order": {"agree": 13, "disagree": 0, "too_close_to_tell": 2}, "mean_difference": 0.0322, "mean_absolute_difference_as_percent_of_the_mean_size": 41.3, "mean_absolute_difference_in_changes_between_members_as_percent_of_their_mean_size": 21.5}, "TASK against HSE06": {"on_each_member's_sign": {"agree": 4, "disagree": 0, "too_close_to_tell": 2}, "on_each_pair's_order": {"agree": 13, "disagree": 0, "too_close_to_tell": 2}, "mean_difference": 0.0317, "mean_absolute_difference_as_percent_of_the_mean_size": 40.7, "mean_absolute_difference_in_changes_between_members_as_percent_of_their_mean_size": 20.7}}}, {"quantity": "the Fermi level's depth into the valence band, in eV", "methods_and_checks": ["Plane-wave PAW calculations in VASP 6.6.1 (our patched build) of ordered supercells with the undoped lattice, on r²SCAN's structures (with rVV10 in a layered host), with no spin–orbit coupling. Our own script unfolds their bands onto the host's. The rise of the absorption edge, or of the Fermi level over the valence edge, missed our check: for 10 donors in oxides and GaN, HSE06's was always above the measured one, by a median of 0.24 eV, or 82%, and the meta-GGAs' by 0.23 to 0.29 eV. It had the right order in 39 of the 41 pairs of one lab's samples that differ by over 0.05 eV. Between two shapes of cell, for 120 donors and acceptors in r²SCAN, the dopant's effect on the Fermi level differed by a median of 0.006 eV (2% of its depth), and for one in ten by over 0.04 eV (9%). Its effect on the mass differed by under 4% of the mass for nine in ten."], "members": [{"member": "C", "HSE06": 0.359, "r²SCAN": 0.351, "TASK": 0.398, "LAK": 0.353}, {"member": "Si", "HSE06": 0.341, "r²SCAN": 0.334, "TASK": 0.381, "LAK": 0.334}, {"member": "Ge", "HSE06": 0.336, "r²SCAN": 0.331, "TASK": 0.378, "LAK": 0.328}], "agreement": {"margin": 0.03, "all methods": {"on_each_member's_sign": {"agree": 3, "disagree": 0}, "on_each_pair's_order": {"agree": 0, "disagree": 0, "too_close_to_tell": 3}}, "r²SCAN against HSE06": {"on_each_member's_sign": {"agree": 3, "disagree": 0}, "on_each_pair's_order": {"agree": 0, "disagree": 0, "too_close_to_tell": 3}, "mean_difference": -0.00667, "mean_absolute_difference_as_percent_of_the_mean_size": 1.9, "mean_absolute_difference_in_changes_between_members_as_percent_of_their_mean_size": null}, "TASK against HSE06": {"on_each_member's_sign": {"agree": 3, "disagree": 0}, "on_each_pair's_order": {"agree": 0, "disagree": 0, "too_close_to_tell": 3}, "mean_difference": 0.0403, "mean_absolute_difference_as_percent_of_the_mean_size": 11.7, "mean_absolute_difference_in_changes_between_members_as_percent_of_their_mean_size": null}, "LAK against HSE06": {"on_each_member's_sign": {"agree": 3, "disagree": 0}, "on_each_pair's_order": {"agree": 0, "disagree": 0, "too_close_to_tell": 3}, "mean_difference": -0.007, "mean_absolute_difference_as_percent_of_the_mean_size": 2.0, "mean_absolute_difference_in_changes_between_members_as_percent_of_their_mean_size": null}}}, {"quantity": "the holes' optical mass, in free electron masses", "methods_and_checks": ["Plane-wave PAW calculations in VASP 6.6.1 (our patched build) of ordered supercells with the undoped lattice, on r²SCAN's structures (with rVV10 in a layered host), with no spin–orbit coupling. Our own script unfolds their bands onto the host's. The masses missed our check against measured plasma energies: for 10 pairs of host and dopant, HSE06's median error was 32%, and the meta-GGAs' 19 to 34%. In HSE06, Mo in In₂O₃ got no mass, and counts as a miss. P in Ge was within 1%, Sn in In₂O₃ about 10% too light, C in GaAs 45% too heavy, and Nb in SrTiO₃ 65% too light. Two labs' masses for Al in ZnO themselves differ by a factor of 1.8. Between two shapes of cell, for 120 donors and acceptors in r²SCAN, the dopant's effect on the Fermi level differed by a median of 0.006 eV (2% of its depth), and for one in ten by over 0.04 eV (9%). Its effect on the mass differed by under 4% of the mass for nine in ten."], "members": [{"member": "C", "HSE06": 0.41, "r²SCAN": 0.415, "TASK": 0.372, "LAK": 0.419}, {"member": "Si", "HSE06": 0.419, "r²SCAN": 0.425, "TASK": 0.38, "LAK": 0.43}, {"member": "Ge", "HSE06": 0.421, "r²SCAN": 0.426, "TASK": 0.381, "LAK": 0.432}], "agreement": {"margin": 0.03, "all methods": {"on_each_member's_sign": {"agree": 3, "disagree": 0}, "on_each_pair's_order": {"agree": 0, "disagree": 0, "too_close_to_tell": 3}}, "r²SCAN against HSE06": {"on_each_member's_sign": {"agree": 3, "disagree": 0}, "on_each_pair's_order": {"agree": 0, "disagree": 0, "too_close_to_tell": 3}, "mean_difference": 0.00533, "mean_absolute_difference_as_percent_of_the_mean_size": 1.3, "mean_absolute_difference_in_changes_between_members_as_percent_of_their_mean_size": null}, "TASK against HSE06": {"on_each_member's_sign": {"agree": 3, "disagree": 0}, "on_each_pair's_order": {"agree": 0, "disagree": 0, "too_close_to_tell": 3}, "mean_difference": -0.039, "mean_absolute_difference_as_percent_of_the_mean_size": 9.4, "mean_absolute_difference_in_changes_between_members_as_percent_of_their_mean_size": null}, "LAK against HSE06": {"on_each_member's_sign": {"agree": 3, "disagree": 0}, "on_each_pair's_order": {"agree": 0, "disagree": 0, "too_close_to_tell": 3}, "mean_difference": 0.0103, "mean_absolute_difference_as_percent_of_the_mean_size": 2.5, "mean_absolute_difference_in_changes_between_members_as_percent_of_their_mean_size": null}}}, {"quantity": "the holes' optical mass over that of the undoped host's rigid bands with as many, less one, in %", "methods_and_checks": ["Plane-wave PAW calculations in VASP 6.6.1 (our patched build) of ordered supercells with the undoped lattice, on r²SCAN's structures (with rVV10 in a layered host), with no spin–orbit coupling. Our own script unfolds their bands onto the host's. Between two shapes of cell, for 120 donors and acceptors in r²SCAN, the dopant's effect on the Fermi level differed by a median of 0.006 eV (2% of its depth), and for one in ten by over 0.04 eV (9%). Its effect on the mass differed by under 4% of the mass for nine in ten."], "members": [{"member": "C", "HSE06": 0.0, "r²SCAN": 1.0, "TASK": 1.0, "LAK": 1.0}, {"member": "Si", "HSE06": 2.0, "r²SCAN": 3.0, "TASK": 3.0, "LAK": 4.0}, {"member": "Ge", "HSE06": 3.0, "r²SCAN": 4.0, "TASK": 3.0, "LAK": 4.0}], "agreement": {"margin": 8.0, "all methods": {"on_each_member's_sign": {"agree": 0, "disagree": 0, "too_close_to_tell": 3}, "on_each_pair's_order": {"agree": 0, "disagree": 0, "too_close_to_tell": 3}}, "r²SCAN against HSE06": {"on_each_member's_sign": {"agree": 0, "disagree": 0, "too_close_to_tell": 3}, "on_each_pair's_order": {"agree": 0, "disagree": 0, "too_close_to_tell": 3}, "mean_difference": 1.0, "mean_absolute_difference_as_percent_of_the_mean_size": null, "mean_absolute_difference_in_changes_between_members_as_percent_of_their_mean_size": null}, "TASK against HSE06": {"on_each_member's_sign": {"agree": 0, "disagree": 0, "too_close_to_tell": 3}, "on_each_pair's_order": {"agree": 0, "disagree": 0, "too_close_to_tell": 3}, "mean_difference": 0.667, "mean_absolute_difference_as_percent_of_the_mean_size": null, "mean_absolute_difference_in_changes_between_members_as_percent_of_their_mean_size": null}, "LAK against HSE06": {"on_each_member's_sign": {"agree": 0, "disagree": 0, "too_close_to_tell": 3}, "on_each_pair's_order": {"agree": 0, "disagree": 0, "too_close_to_tell": 3}, "mean_difference": 1.33, "mean_absolute_difference_as_percent_of_the_mean_size": null, "mean_absolute_difference_in_changes_between_members_as_percent_of_their_mean_size": null}}}, {"quantity": "the lattice's mean linear strain over the dopants' density, in Å³", "methods_and_checks": ["r²SCAN in VASP 6.6.1 (our patched build): the stress of an ordered supercell, relaxed at the undoped lattice, over the host's stiffness. Against measured lattices, for 17 dopants in Si, Ge, diamond, GaAs, GaSb and two oxides, the median error in the strain over the dopants' density was 0.25 Å³, or 9%, with every sign right, which passed our check. In those oxides, Nb's in SrTiO₃ was 1% too large, and Sn's in In₂O₃ 37% too small. It has no layered host."], "members": [{"member": "C", "r²SCAN": -3.74}, {"member": "O", "note": "It lowers its site's symmetry to the point group 3m. In HSE06, r²SCAN, TASK and LAK it has a moment. In r²SCAN and TASK a band edge isn't well defined. In HSE06 and LAK other states lie between the host's edges, so the cell's own gap is narrower.", "r²SCAN": -2.12}, {"member": "Si", "r²SCAN": 0.52}, {"member": "S", "r²SCAN": -0.21}, {"member": "Ge", "r²SCAN": 1.18}, {"member": "Se", "r²SCAN": 1.36}, {"member": "Te", "r²SCAN": 3.6}]}, {"quantity": "the scattering potential for holes, in eV Å³", "methods_and_checks": ["Plane-wave PAW calculations in VASP 6.6.1 (our patched build) of ordered supercells with the undoped lattice, on r²SCAN's structures (with rVV10 in a layered host), with no spin–orbit coupling. Our own script unfolds their bands onto the host's. The array folds host states near the valence edge onto each other, and the dopant's self-consistent potential mixes them. The scattering potential is the root-mean-square matrix element between those that first become nearly level, about 0.43 eV from the edge and 0.69 Å⁻¹ apart, times the cell's volume. Where a second band is nearly level at the same wavevector, the mean includes the element with it too, which may be zero by symmetry. In the Born approximation the rate of scattering between them goes as its square. It isn't a mobility, and says nothing of scattering between other states. It's left out where the dopant mixes them strongly with further levels. It hasn't been checked against measurements."], "members": [{"member": "C", "HSE06": 24.0, "r²SCAN": 23.0, "TASK": 25.0, "LAK": 24.0}, {"member": "Si", "HSE06": 64.0, "r²SCAN": 60.0, "TASK": 61.0, "LAK": 63.0}, {"member": "Ge", "HSE06": 79.0, "r²SCAN": 73.0, "TASK": 76.0, "LAK": 79.0}], "agreement": {"margin": 10.0, "all methods": {"on_each_member's_sign": {"agree": 3, "disagree": 0}, "on_each_pair's_order": {"agree": 3, "disagree": 0}}, "r²SCAN against HSE06": {"on_each_member's_sign": {"agree": 3, "disagree": 0}, "on_each_pair's_order": {"agree": 3, "disagree": 0}, "mean_difference": -3.67, "mean_absolute_difference_as_percent_of_the_mean_size": 6.6, "mean_absolute_difference_in_changes_between_members_as_percent_of_their_mean_size": 9.1}, "TASK against HSE06": {"on_each_member's_sign": {"agree": 3, "disagree": 0}, "on_each_pair's_order": {"agree": 3, "disagree": 0}, "mean_difference": -1.67, "mean_absolute_difference_as_percent_of_the_mean_size": 4.2, "mean_absolute_difference_in_changes_between_members_as_percent_of_their_mean_size": 7.3}, "LAK against HSE06": {"on_each_member's_sign": {"agree": 3, "disagree": 0}, "on_each_pair's_order": {"agree": 3, "disagree": 0}, "mean_difference": -0.333, "mean_absolute_difference_as_percent_of_the_mean_size": 0.6, "mean_absolute_difference_in_changes_between_members_as_percent_of_their_mean_size": 1.8}}}, {"quantity": "the scattering potential for electrons, in eV Å³", "methods_and_checks": ["Plane-wave PAW calculations in VASP 6.6.1 (our patched build) of ordered supercells with the undoped lattice, on r²SCAN's structures (with rVV10 in a layered host), with no spin–orbit coupling. Our own script unfolds their bands onto the host's. The array folds host states near the conduction edge onto each other, and the dopant's self-consistent potential mixes them. The scattering potential is the root-mean-square matrix element between those that first become nearly level, about 0.04 eV from the edge and 0.69 Å⁻¹ apart, times the cell's volume. Where a second band is nearly level at the same wavevector, the mean includes the element with it too, which may be zero by symmetry. In the Born approximation the rate of scattering between them goes as its square. It isn't a mobility, and says nothing of scattering between other states. It's left out where the dopant mixes them strongly with further levels. It hasn't been checked against measurements."], "members": [{"member": "O", "note": "It lowers its site's symmetry to the point group 3m. In HSE06, r²SCAN, TASK and LAK it has a moment. In r²SCAN and TASK a band edge isn't well defined. In HSE06 and LAK other states lie between the host's edges, so the cell's own gap is narrower.", "HSE06": 92.0, "r²SCAN": 93.0, "TASK": 91.0, "LAK": 94.0}, {"member": "S", "r²SCAN": 6.0, "TASK": 11.0, "LAK": 9.0}, {"member": "Se", "HSE06": 9.0, "r²SCAN": 6.0, "TASK": 7.0, "LAK": 3.0}, {"member": "Te", "HSE06": 18.0, "r²SCAN": 14.0, "TASK": 9.0, "LAK": 17.0}], "agreement": {"margin": 10.0, "all methods": {"on_each_member's_sign": {"agree": 1, "disagree": 0, "too_close_to_tell": 3}, "on_each_pair's_order": {"agree": 3, "disagree": 0, "too_close_to_tell": 3}}, "TASK against r²SCAN": {"on_each_member's_sign": {"agree": 1, "disagree": 0, "too_close_to_tell": 3}, "on_each_pair's_order": {"agree": 3, "disagree": 0, "too_close_to_tell": 3}, "mean_difference": -0.25, "mean_absolute_difference_as_percent_of_the_mean_size": 10.9, "mean_absolute_difference_in_changes_between_members_as_percent_of_their_mean_size": 12.3}, "LAK against r²SCAN": {"on_each_member's_sign": {"agree": 2, "disagree": 0, "too_close_to_tell": 2}, "on_each_pair's_order": {"agree": 3, "disagree": 0, "too_close_to_tell": 3}, "mean_difference": 1.0, "mean_absolute_difference_as_percent_of_the_mean_size": 8.4, "mean_absolute_difference_in_changes_between_members_as_percent_of_their_mean_size": 7.4}, "HSE06 against r²SCAN": {"on_each_member's_sign": {"agree": 2, "disagree": 0, "too_close_to_tell": 1}, "on_each_pair's_order": {"agree": 2, "disagree": 0, "too_close_to_tell": 1}, "mean_difference": 2.0, "mean_absolute_difference_as_percent_of_the_mean_size": 7.1, "mean_absolute_difference_in_changes_between_members_as_percent_of_their_mean_size": 5.7}}}, {"quantity": "the Fermi level's depth into the conduction band, in eV", "methods_and_checks": ["Plane-wave PAW calculations in VASP 6.6.1 (our patched build) of ordered supercells with the undoped lattice, on r²SCAN's structures (with rVV10 in a layered host), with no spin–orbit coupling. Our own script unfolds their bands onto the host's. The rise of the absorption edge, or of the Fermi level over the valence edge, missed our check: for 10 donors in oxides and GaN, HSE06's was always above the measured one, by a median of 0.24 eV, or 82%, and the meta-GGAs' by 0.23 to 0.29 eV. It had the right order in 39 of the 41 pairs of one lab's samples that differ by over 0.05 eV. Between two shapes of cell, for 120 donors and acceptors in r²SCAN, the dopant's effect on the Fermi level differed by a median of 0.006 eV (2% of its depth), and for one in ten by over 0.04 eV (9%). Its effect on the mass differed by under 4% of the mass for nine in ten."], "members": [{"member": "S", "HSE06": 0.294, "r²SCAN": 0.29, "TASK": 0.304, "LAK": 0.28}, {"member": "Se", "HSE06": 0.291, "r²SCAN": 0.289, "TASK": 0.305, "LAK": 0.281}, {"member": "Te", "HSE06": 0.307, "r²SCAN": 0.301, "TASK": 0.316, "LAK": 0.292}], "agreement": {"margin": 0.03, "all methods": {"on_each_member's_sign": {"agree": 3, "disagree": 0}, "on_each_pair's_order": {"agree": 0, "disagree": 0, "too_close_to_tell": 3}}, "r²SCAN against HSE06": {"on_each_member's_sign": {"agree": 3, "disagree": 0}, "on_each_pair's_order": {"agree": 0, "disagree": 0, "too_close_to_tell": 3}, "mean_difference": -0.004, "mean_absolute_difference_as_percent_of_the_mean_size": 1.3, "mean_absolute_difference_in_changes_between_members_as_percent_of_their_mean_size": null}, "TASK against HSE06": {"on_each_member's_sign": {"agree": 3, "disagree": 0}, "on_each_pair's_order": {"agree": 0, "disagree": 0, "too_close_to_tell": 3}, "mean_difference": 0.011, "mean_absolute_difference_as_percent_of_the_mean_size": 3.7, "mean_absolute_difference_in_changes_between_members_as_percent_of_their_mean_size": null}, "LAK against HSE06": {"on_each_member's_sign": {"agree": 3, "disagree": 0}, "on_each_pair's_order": {"agree": 0, "disagree": 0, "too_close_to_tell": 3}, "mean_difference": -0.013, "mean_absolute_difference_as_percent_of_the_mean_size": 4.4, "mean_absolute_difference_in_changes_between_members_as_percent_of_their_mean_size": null}}}, {"quantity": "the electrons' optical mass, in free electron masses", "methods_and_checks": ["Plane-wave PAW calculations in VASP 6.6.1 (our patched build) of ordered supercells with the undoped lattice, on r²SCAN's structures (with rVV10 in a layered host), with no spin–orbit coupling. Our own script unfolds their bands onto the host's. The masses missed our check against measured plasma energies: for 10 pairs of host and dopant, HSE06's median error was 32%, and the meta-GGAs' 19 to 34%. In HSE06, Mo in In₂O₃ got no mass, and counts as a miss. P in Ge was within 1%, Sn in In₂O₃ about 10% too light, C in GaAs 45% too heavy, and Nb in SrTiO₃ 65% too light. Two labs' masses for Al in ZnO themselves differ by a factor of 1.8. Between two shapes of cell, for 120 donors and acceptors in r²SCAN, the dopant's effect on the Fermi level differed by a median of 0.006 eV (2% of its depth), and for one in ten by over 0.04 eV (9%). Its effect on the mass differed by under 4% of the mass for nine in ten."], "members": [{"member": "S", "HSE06": 0.426, "r²SCAN": 0.432, "TASK": 0.401, "LAK": 0.438}, {"member": "Se", "HSE06": 0.426, "r²SCAN": 0.431, "TASK": 0.399, "LAK": 0.435}, {"member": "Te", "HSE06": 0.409, "r²SCAN": 0.415, "TASK": 0.388, "LAK": 0.418}], "agreement": {"margin": 0.03, "all methods": {"on_each_member's_sign": {"agree": 3, "disagree": 0}, "on_each_pair's_order": {"agree": 0, "disagree": 0, "too_close_to_tell": 3}}, "r²SCAN against HSE06": {"on_each_member's_sign": {"agree": 3, "disagree": 0}, "on_each_pair's_order": {"agree": 0, "disagree": 0, "too_close_to_tell": 3}, "mean_difference": 0.00567, "mean_absolute_difference_as_percent_of_the_mean_size": 1.3, "mean_absolute_difference_in_changes_between_members_as_percent_of_their_mean_size": null}, "TASK against HSE06": {"on_each_member's_sign": {"agree": 3, "disagree": 0}, "on_each_pair's_order": {"agree": 0, "disagree": 0, "too_close_to_tell": 3}, "mean_difference": -0.0243, "mean_absolute_difference_as_percent_of_the_mean_size": 5.8, "mean_absolute_difference_in_changes_between_members_as_percent_of_their_mean_size": null}, "LAK against HSE06": {"on_each_member's_sign": {"agree": 3, "disagree": 0}, "on_each_pair's_order": {"agree": 0, "disagree": 0, "too_close_to_tell": 3}, "mean_difference": 0.01, "mean_absolute_difference_as_percent_of_the_mean_size": 2.4, "mean_absolute_difference_in_changes_between_members_as_percent_of_their_mean_size": null}}}, {"quantity": "the electrons' optical mass over that of the undoped host's rigid bands with as many, less one, in %", "methods_and_checks": ["Plane-wave PAW calculations in VASP 6.6.1 (our patched build) of ordered supercells with the undoped lattice, on r²SCAN's structures (with rVV10 in a layered host), with no spin–orbit coupling. Our own script unfolds their bands onto the host's. Between two shapes of cell, for 120 donors and acceptors in r²SCAN, the dopant's effect on the Fermi level differed by a median of 0.006 eV (2% of its depth), and for one in ten by over 0.04 eV (9%). Its effect on the mass differed by under 4% of the mass for nine in ten."], "members": [{"member": "S", "HSE06": 4.0, "r²SCAN": 5.0, "TASK": 4.0, "LAK": 6.0}, {"member": "Se", "HSE06": 4.0, "r²SCAN": 5.0, "TASK": 4.0, "LAK": 5.0}, {"member": "Te", "HSE06": 0.0, "r²SCAN": 1.0, "TASK": 1.0, "LAK": 1.0}], "agreement": {"margin": 8.0, "all methods": {"on_each_member's_sign": {"agree": 0, "disagree": 0, "too_close_to_tell": 3}, "on_each_pair's_order": {"agree": 0, "disagree": 0, "too_close_to_tell": 3}}, "r²SCAN against HSE06": {"on_each_member's_sign": {"agree": 0, "disagree": 0, "too_close_to_tell": 3}, "on_each_pair's_order": {"agree": 0, "disagree": 0, "too_close_to_tell": 3}, "mean_difference": 1.0, "mean_absolute_difference_as_percent_of_the_mean_size": null, "mean_absolute_difference_in_changes_between_members_as_percent_of_their_mean_size": null}, "TASK against HSE06": {"on_each_member's_sign": {"agree": 0, "disagree": 0, "too_close_to_tell": 3}, "on_each_pair's_order": {"agree": 0, "disagree": 0, "too_close_to_tell": 3}, "mean_difference": 0.333, "mean_absolute_difference_as_percent_of_the_mean_size": null, "mean_absolute_difference_in_changes_between_members_as_percent_of_their_mean_size": null}, "LAK against HSE06": {"on_each_member's_sign": {"agree": 0, "disagree": 0, "too_close_to_tell": 3}, "on_each_pair's_order": {"agree": 0, "disagree": 0, "too_close_to_tell": 3}, "mean_difference": 1.33, "mean_absolute_difference_as_percent_of_the_mean_size": null, "mean_absolute_difference_in_changes_between_members_as_percent_of_their_mean_size": null}}}]}